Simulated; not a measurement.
{"material": "amorphous SiO₂/largely crystalline HfO₂ with an oxide layer of 75% Ce and 25% Al", "family": "dipole layers between amorphous silica and largely crystalline hafnia", "design": {"dopant": "Al", "codopant": "Ce", "share": 75}, "added_cations_1e14_per_cm2": {"Al": 1.81, "Ce": 5.44}, "method": "Learned potentials made this structure. NEP89 quenched the two films, and PET-MAD relaxed them, and then, with every mass set to 25 u, melted the middle of the stack at 5000 K, held it at 3200 K for 4.5 ps, cooled it to 1400 K in 9 ps and then to 100 K, and relaxed it. r²SCAN at 500 eV (PAW, Γ point, dipole correction) then relaxed it for up to 12 steps, towards 0.12 eV/Å. Atoms tagged 0 stayed where the potentials put them, and those tagged 2 moved as one body. The undoped stacks' and crystalline oxides' values were calculated beforehand in the DFT code, with the same PAW files. A threshold shift is the vacuum step of a blank, which is the same stack with a layer of HfO₂, less this stack's.", "check_against_measurements": "This method missed its check: for six elements, differences between mean shifts were 0.32 V off, where 0.25 was allowed and predicting no change gives 0.44. That supports a large change's direction, and not its size. The other quantities are unchecked. Measured with Al alone, in other stacks: +40 mV for each 10¹⁴/cm² (Suarez-Segovia et al., IEEE Electron Device Letters), and +0.12 V for 0.56 nm of its oxide (Zheng et al., IEEE Transactions on Electron Devices, 2022). No measured shift was compared for Ce.", "limits": "There is no silicon channel, gate metal or fixed charge, and the layer was put at the interface by hand. The potentials have no explicit long-range electrostatics. PET-MAD's energies favour large dipoles more than r²SCAN's do, so it probably exaggerates differences between layers. The slab's free faces can set its gap. The melt's height is fixed by an assumed volume for each oxide, which the added thickness mostly repeats.", "note": "This is one small glass. Its step scatters from glass to glass by 0.6 to 1.2 V, depending on the layer, so only the mean of many is a prediction. A state's shares are as the DFT code divides it among the atoms, and another division would give other shares.", "zero_of_the_shifts": "The blank only adds HfO₂ to HfO₂, which should shift nothing, yet its vacuum step lies 0.26 ± 0.05 V from that of the stack with no layer, for an unknown cause. So the zero of these shifts is unsure by about that much, and those from the blank were mostly more negative than the measured ones.", "threshold_shift_of_all_cells_V": {"mean": -0.369, "standard_error": 0.062, "cells": 121, "mean_from_the_stack_with_no_layer": -0.102}, "r2SCAN": {"vacuum_step_hafnia_less_silica_eV": -2.18, "slab_gap_eV": 1.574, "highest_filled_state_shares": {"O": 0.8, "Si": 0.01, "Hf": 0.01, "Ce": 0.17, "Al": 0.01}, "lowest_empty_state_shares": {"O": 0.03, "Si": 0.0, "Hf": 0.0, "Ce": 0.97, "Al": 0.0}, "threshold_shift_V": 0.505, "largest_force_left_eV_per_angstrom": 0.075, "dopants": {"Al": {"effective_coordination_number": 4.96, "oxygen_bond_angstrom": 1.829, "share_of_its_oxygens_on_Si": 0.25, "share_of_its_oxygens_on_Hf": 0.5}, "Ce": {"effective_coordination_number": 5.07, "oxygen_bond_angstrom": 2.241, "share_of_its_oxygens_on_Si": 0.56, "share_of_its_oxygens_on_Hf": 0.33}}, "Si_O_Si_bridges": 40, "oxygens_on_one_Si": 16, "O_O_bonds": 0}, "structure_from_the_learned_potentials": {"cell_angstrom": [10.5, 10.5, 29.0], "elements": "O O O Si O O O Si Si Si O O O O Si O O O O O O O O O O Si Si O O O Si Si O Si O O Si O O O Si Si Si O Si O O Si O O O O O O O O Si O Si O O Si Si O Si O Si Si O Si O O O Hf O O Hf O O Hf O O O Hf O O Hf Hf Hf O O Hf Hf O O O Hf Hf O O O O O O O Hf O Hf Hf Hf O O O O O O O Hf O O Hf O O Hf O Hf O O O Hf Hf O Hf O O O O O O O O Hf Hf O O O Ce O Ce Al O O Al O Ce O O Ce O O O O O Ce O O Ce", "tags": "10011101101011011000001010011010111000100000101001110010001011000011011122122111111212222111221121222212211112121222111122112111111121211222212111111111111111111111111", "positions_angstrom": [[8.258, 7.811, 11.064], [8.244, 7.063, 5.03], [1.873, 1.411, 6.849], [9.43, 9.375, 15.748], [0.989, 8.203, 11.305], [2.139, 6.208, 10.081], [1.326, 9.439, 7.118], [5.884, 8.124, 13.322], [9.934, 2.7, 9.497], [7.905, 9.722, 8.326], [3.595, 4.342, 13.786], [9.821, 8.393, 6.308], [7.186, 7.162, 13.573], [0.27, 5.201, 14.706], [4.308, 3.884, 6.239], [2.159, 2.391, 12.73], [5.873, 2.974, 9.963], [9.495, 9.501, 8.655], [7.973, 9.884, 5.115], [5.726, 4.216, 5.515], [7.394, 2.097, 5.383], [3.8, 10.243, 7.344], [8.459, 10.31, 11.859], [7.485, 3.846, 7.432], [7.452, 5.787, 9.312], [7.238, 3.66, 5.819], [0.405, 1.994, 6.599], [0.773, 2.728, 10.418], [6.101, 4.74, 11.984], [1.698, 5.361, 7.585], [3.519, 2.72, 13.56], [2.68, 9.256, 7.966], [3.818, 3.95, 10.531], [1.987, 9.468, 11.099], [8.795, 1.904, 10.346], [7.784, 0.582, 7.445], [1.443, 4.853, 6.055], [3.001, 4.612, 5.544], [7.626, 2.074, 12.918], [8.394, 4.509, 5.04], [8.338, 4.94, 8.29], [3.43, 1.327, 7.239], [1.965, 6.646, 8.525], [0.536, 7.417, 8.582], [7.491, 9.219, 11.156], [4.382, 4.26, 7.842], [9.394, 4.22, 9.319], [0.031, 8.687, 7.711], [7.431, 8.528, 7.287], [2.513, 9.558, 9.556], [3.064, 9.357, 12.298], [1.16, 0.334, 11.304], [0.649, 3.451, 5.962], [0.347, 5.81, 5.252], [7.062, 9.755, 9.676], [4.195, 2.248, 6.152], [9.213, 5.822, 5.567], [9.158, 5.789, 7.194], [5.203, 3.545, 11.375], [9.852, 1.128, 5.719], [3.575, 1.962, 14.982], [0.998, 1.846, 11.781], [8.248, 0.815, 5.891], [3.086, 7.684, 7.906], [8.273, 8.459, 5.872], [10.147, 2.132, 7.994], [1.228, 6.586, 11.411], [4.45, 3.302, 9.161], [3.798, 1.894, 8.711], [8.668, 1.407, 11.9], [10.279, 5.848, 11.516], [6.13, 9.028, 12.006], [9.163, 1.15, 21.694], [5.24, 9.986, 22.395], [2.689, 6.624, 15.299], [3.966, 2.844, 23.592], [5.439, 6.307, 22.082], [10.171, 9.072, 17.227], [9.926, 8.015, 20.826], [2.143, 4.335, 19.818], [0.577, 2.782, 20.19], [10.008, 5.65, 19.828], [4.636, 3.789, 17.165], [2.859, 7.87, 23.339], [2.028, 3.987, 15.736], [1.071, 4.52, 21.899], [5.333, 2.774, 22.052], [7.793, 1.107, 23.23], [0.402, 6.516, 21.882], [6.915, 1.056, 16.276], [2.793, 9.394, 16.057], [4.137, 0.855, 19.457], [2.619, 4.523, 23.201], [3.42, 9.824, 23.787], [8.824, 3.927, 21.372], [7.411, 6.74, 21.115], [0.001, 2.718, 22.159], [1.659, 9.643, 17.551], [6.038, 8.255, 22.884], [6.888, 6.094, 23.579], [3.825, 4.427, 21.556], [6.354, 4.492, 21.675], [1.514, 1.194, 17.5], [8.753, 9.628, 23.192], [1.165, 8.465, 22.429], [10.404, 2.108, 18.427], [6.722, 4.498, 18.576], [5.205, 5.719, 17.869], [8.029, 5.206, 19.915], [8.014, 7.729, 22.753], [5.965, 1.878, 19.528], [9.162, 2.777, 23.712], [3.234, 2.662, 19.39], [1.488, 2.853, 23.764], [1.59, 6.278, 23.643], [1.143, 0.861, 22.224], [5.217, 9.698, 20.315], [6.615, 8.257, 19.596], [1.233, 3.863, 18.059], [7.971, 6.995, 18.68], [10.25, 9.957, 21.63], [3.893, 7.897, 21.68], [9.984, 0.238, 19.596], [6.3, 2.572, 17.516], [6.177, 0.164, 23.97], [2.991, 2.622, 16.811], [7.766, 9.333, 20.941], [6.943, 3.545, 15.789], [5.253, 6.617, 20.001], [3.304, 7.589, 19.595], [7.78, 0.654, 19.856], [7.175, 9.866, 18.444], [7.925, 4.42, 23.077], [2.89, 9.73, 19.195], [6.456, 1.046, 21.665], [3.322, 5.68, 18.604], [4.702, 7.012, 13.311], [6.687, 2.859, 23.56], [9.318, 6.153, 23.089], [3.843, 1.048, 21.716], [4.044, 6.135, 23.601], [10.037, 7.276, 18.542], [2.718, 1.243, 23.363], [5.331, 9.122, 14.501], [1.513, 7.786, 18.504], [10.055, 5.993, 17.037], [5.859, 5.136, 14.263], [5.095, 7.964, 18.021], [8.177, 5.766, 11.348], [0.463, 4.507, 16.479], [10.093, 1.867, 12.627], [8.356, 2.172, 18.6], [2.088, 5.236, 14.342], [5.858, 6.172, 16.043], [9.09, 6.515, 14.823], [8.18, 4.861, 13.822], [4.544, 1.109, 17.493], [8.515, 2.36, 14.918], [9.502, 0.43, 15.383], [7.947, 8.703, 15.868], [9.87, 3.074, 16.563], [10.254, 8.37, 14.728], [2.069, 6.366, 20.651], [5.956, 9.657, 16.468], [4.814, 2.498, 12.574], [1.965, 6.3, 12.828], [2.848, 8.222, 14.134]]}, "structure_after_r2SCAN": {"cell_angstrom": [10.5, 10.5, 29.0], "elements": "O O O Si O O O Si Si Si O O O O Si O O O O O O O O O O Si Si O O O Si Si O Si O O Si O O O Si Si Si O Si O O Si O O O O O O O O Si O Si O O Si Si O Si O Si Si O Si O O O Hf O O Hf O O Hf O O O Hf O O Hf Hf Hf O O Hf Hf O O O Hf Hf O O O O O O O Hf O Hf Hf Hf O O O O O O O Hf O O Hf O O Hf O Hf O O O Hf Hf O Hf O O O O O O O O Hf Hf O O O Ce O Ce Al O O Al O Ce O O Ce O O O O O Ce O O Ce", "tags": "10011101101011011000001010011010111000100000101001110010001011000011011122122111111212222111221121222212211112121222111122112111111121211222212111111111111111111111111", "positions_angstrom": [[8.367, 7.882, 10.987], [8.244, 7.063, 5.03], [1.873, 1.411, 6.849], [9.611, 9.634, 15.574], [1.064, 8.304, 11.311], [2.157, 6.233, 10.08], [1.326, 9.439, 7.118], [6.016, 8.194, 13.262], [9.974, 2.735, 9.479], [7.905, 9.722, 8.326], [3.772, 4.443, 13.651], [9.821, 8.393, 6.308], [7.337, 7.249, 13.464], [0.458, 5.395, 14.571], [4.308, 3.884, 6.239], [2.208, 2.527, 12.732], [5.928, 2.953, 9.907], [9.495, 9.501, 8.655], [7.973, 9.884, 5.115], [5.726, 4.216, 5.515], [7.394, 2.097, 5.383], [3.8, 10.243, 7.344], [8.557, 10.358, 11.863], [7.485, 3.846, 7.432], [7.45, 5.792, 9.307], [7.238, 3.66, 5.819], [0.405, 1.994, 6.599], [0.827, 2.785, 10.381], [6.226, 4.715, 11.945], [1.698, 5.361, 7.585], [3.626, 2.816, 13.485], [2.68, 9.256, 7.966], [3.905, 3.988, 10.512], [2.076, 9.554, 11.09], [8.843, 1.938, 10.33], [7.784, 0.582, 7.445], [1.443, 4.853, 6.055], [3.001, 4.612, 5.544], [7.707, 2.163, 12.883], [8.394, 4.509, 5.04], [8.338, 4.94, 8.29], [3.43, 1.327, 7.239], [1.965, 6.646, 8.525], [0.536, 7.417, 8.582], [7.599, 9.28, 11.122], [4.382, 4.26, 7.842], [9.414, 4.256, 9.327], [0.031, 8.687, 7.711], [7.431, 8.528, 7.287], [2.523, 9.618, 9.536], [3.221, 9.438, 12.214], [1.264, 0.419, 11.348], [0.649, 3.451, 5.962], [0.347, 5.81, 5.252], [7.09, 9.824, 9.682], [4.195, 2.248, 6.152], [9.213, 5.822, 5.567], [9.158, 5.789, 7.194], [5.298, 3.551, 11.321], [9.852, 1.128, 5.719], [3.738, 2.115, 14.93], [1.082, 1.942, 11.761], [8.248, 0.815, 5.891], [3.086, 7.684, 7.906], [8.273, 8.459, 5.872], [10.147, 2.132, 7.994], [1.301, 6.692, 11.408], [4.484, 3.292, 9.142], [3.798, 1.894, 8.711], [8.738, 1.456, 11.879], [10.358, 5.971, 11.611], [6.236, 9.102, 11.962], [9.349, 1.482, 21.516], [5.426, 10.319, 22.217], [2.921, 6.719, 15.246], [4.152, 3.176, 23.414], [5.625, 6.639, 21.904], [10.326, 9.345, 17.067], [10.105, 8.35, 20.648], [2.33, 4.679, 19.658], [0.781, 3.104, 20.029], [10.204, 5.965, 19.654], [4.829, 4.114, 16.966], [3.045, 8.202, 23.161], [2.182, 4.154, 15.588], [1.257, 4.852, 21.721], [5.519, 3.106, 21.874], [7.979, 1.439, 23.052], [0.588, 6.848, 21.704], [7.132, 1.379, 16.122], [2.922, 9.633, 15.933], [4.319, 1.172, 19.306], [2.805, 4.855, 23.024], [3.606, 10.157, 23.609], [9.008, 4.262, 21.2], [7.603, 7.07, 20.934], [0.187, 3.05, 21.981], [1.805, 9.952, 17.408], [6.224, 8.588, 22.706], [7.074, 6.427, 23.401], [4.011, 4.759, 21.378], [6.54, 4.825, 21.497], [1.684, 1.495, 17.378], [8.939, 9.96, 23.014], [1.351, 8.797, 22.251], [10.58, 2.426, 18.285], [6.898, 4.83, 18.408], [5.383, 6.034, 17.698], [8.218, 5.534, 19.734], [8.2, 8.061, 22.576], [6.122, 2.24, 19.399], [9.348, 3.109, 23.534], [3.41, 2.984, 19.161], [1.674, 3.185, 23.586], [1.776, 6.61, 23.465], [1.329, 1.193, 22.046], [5.424, 10.036, 20.136], [6.822, 8.584, 19.41], [1.418, 4.193, 17.908], [8.166, 7.316, 18.498], [10.436, 10.289, 21.452], [4.079, 8.229, 21.502], [10.164, 0.57, 19.419], [6.495, 2.891, 17.376], [6.363, 0.496, 23.792], [3.176, 2.897, 16.733], [7.956, 9.666, 20.763], [7.154, 3.845, 15.679], [5.45, 6.955, 19.825], [3.493, 7.925, 19.423], [7.948, 0.985, 19.698], [7.36, 10.209, 18.268], [8.111, 4.753, 22.899], [3.087, 10.046, 19.015], [6.642, 1.378, 21.487], [3.502, 6.006, 18.451], [4.855, 7.073, 13.222], [6.873, 3.192, 23.382], [9.504, 6.485, 22.912], [4.029, 1.38, 21.538], [4.23, 6.467, 23.423], [10.229, 7.575, 18.358], [2.904, 1.575, 23.185], [5.458, 9.187, 14.436], [1.69, 8.104, 18.365], [10.262, 6.293, 16.861], [5.998, 5.248, 14.214], [5.293, 8.295, 17.844], [8.245, 5.818, 11.294], [0.653, 4.783, 16.337], [10.159, 1.966, 12.585], [8.518, 2.52, 18.465], [2.303, 5.379, 14.226], [6.082, 6.448, 15.9], [9.313, 6.725, 14.622], [8.372, 4.987, 13.701], [4.776, 1.413, 17.356], [8.75, 2.642, 14.765], [9.729, 0.691, 15.237], [8.11, 9.011, 15.664], [10.044, 3.371, 16.446], [10.439, 8.606, 14.578], [2.267, 6.703, 20.5], [6.146, 9.994, 16.302], [4.876, 2.481, 12.485], [2.135, 6.441, 12.77], [3.025, 8.354, 14.084]]}, "run_times": ["melt and quench of 2 cells with the learned potential PET-MAD, 64 runs (167 atoms): 2,063 to 5,557 s each on 4 vCPUs (AMD EPYC, Intel Xeon).", "r²SCAN relaxation, 128 runs (167 atoms): 404 to 10,695 s each on 16 vCPUs (AMD EPYC, Intel Xeon).", "HSE06 single point, 3 runs (167 atoms): 471 to 1,102 s each on 16 vCPUs (AMD EPYC, Intel Xeon)."]}